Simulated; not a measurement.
{"formula": "WPdPt", "space_group": "Imm2", "property": "plasma frequency and Fermi velocity", "method": {"name": "r²SCAN", "program": "The DFT code and BoltzTraP2 26.3.1", "known_error": "In our tests on 28 metals, its plasma frequencies missed the measured ones by 13% in the median and were mostly too high, most of all in the magnets Fe and FeSn, at 1.7 and 2.6 times the measured."}, "notes": ["BoltzTraP2 interpolated the bands from 711 irreducible k-points. The sums over the Fermi surface are at 300 K, without spin–orbit coupling. The plasma frequency is Drude's, unscreened. All electrons are taken to have one mean free path λ, which isn't calculated. Correlations that make electrons heavier are left out."], "values": {"plasma_frequency_eV": 5.56, "rms_fermi_velocity_1e5_m_per_s": 5.74, "resistivity_times_mean_free_path_1e-16_ohm_m2": 9.86, "lowest_plasma_frequency_eV": 3.52, "highest_plasma_frequency_eV": 7.39, "resistivity_times_mean_free_path_along_best_axis_1e-16_ohm_m2": 5.94, "resistivity_times_mean_free_path_along_worst_axis_1e-16_ohm_m2": 23.6}, "structure": {"cell": {"a": 2.769, "b": 3.939, "c": 8.244}, "sites": [["W", "2a", 0, 0, 0], ["Pd", "2a", 0, 0, 0.3341], ["Pt", "2a", 0, 0, 0.6623]], "relaxed_in": "r²SCAN", "starting_structure": "a calculated one from the Open Quantum Materials Database"}, "ground_state": {"method": "r²SCAN", "program": "dft", "energy_above_hull_meV_per_atom": 0, "magnetic_order": "none"}, "notes_on_the_results": {"notes": ["The plasma frequency is 7.39 eV along a, 5.07 along b and 3.52 along c, with a root mean square of 5.56. On their own k-mesh, these sums have 0.54 states per eV and atom at the Fermi level.", "The resistivity times λ is 5.94 × 10⁻¹⁶ Ω m² along a, 10.7 along b and 23.6 along c, with a harmonic mean of 9.86."]}, "run_times": {"this_property": ["r²SCAN single point with band energies, 3 runs (3 atoms, 960 k-points): from 14 s (bands at 249 k-points) to 18 s (bands at 711 k-points) on 4 vCPUs (AMD EPYC), summing to 48 s.", "BoltzTraP2, band interpolation and Boltzmann transport, 2 runs (3 atoms, 4 bands): 10 s (249 irreducible k-points) and 10 s (711 irreducible k-points) on 4 vCPUs (Intel Xeon).", "Together these used 4.5 vCPU-minutes."]}}